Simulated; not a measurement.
{"formula": "Ag2PdCl2F2", "space_group": "Cmce", "property": "Bader charges", "method": {"name": "r²SCAN, with Bader's analysis of the density", "program": "our DFT code", "known_error": "In our tests on over 100 crystals, our DFT code's and VASP's mean charges of an element differed by 0.01 e in the median, and by about 0.3 e at most, in perchlorates, where our DFT code's match a calculation with all the electrons."}, "notes": ["A Bader charge is not an oxidation state: in a salt it's usually smaller, and in an alloy it also counts how the atoms share the space.", "Our own script averages the atoms' charges, and gives any maximum of the density on a bond between two like atoms of a non-metal or metalloid to those atoms.", "The remaining notes are on the crystal's structure and ground state.", "r²SCAN puts Cu's and Ag's filled d levels too high, so such a compound's gap is typically 1 to 2 eV too narrow, and can close."], "values": {"mean_charges_e": {"Ag": 0.69, "Pd": 0.88, "Cl": -0.47, "F": -0.66}, "mean_basin_volumes_Å3": {"Ag": 19.6, "Pd": 18.5, "Cl": 24.5, "F": 14.0}}, "structure": {"cell": {"a": 8.438, "b": 7.749, "c": 8.235}, "sites": [["Ag", "8e", 0.25, 0.2155, 0.25], ["Pd", "4a", 0, 0, 0], ["Cl", "8d", 0.274, 0, 0], ["F", "8f", 0, 0.1658, 0.8192]], "relaxed_in": "r²SCAN", "starting_structure": "a calculated one, made by putting other elements into a structure from the Materials Project or the Crystallography Open Database and relaxing it with the learned potential PET-OMat"}, "ground_state": {"method": "r²SCAN", "program": "our DFT code", "energy_above_hull_meV_per_atom": 7, "magnetic_order": "none"}, "run_times": {"this_property": ["Our DFT code, r²SCAN single point with Bader charges (14 atoms, 150 k-points): 65 s on 4 vCPUs (Intel Xeon)."]}}